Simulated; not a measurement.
{"formula": "NaClO3", "space_group": "P2_13", "property": "relaxed structure and ground state", "method": {"name": "PBEsol", "program": "dft", "in_general": "The crystal is relaxed with density functional theory in a plane-wave PAW code, using PBEsol, a GGA functional, with spin. DFT starts from a learned potential's guess (PET-MAD or PET-OMat) where that lies near the starting structure, and from the starting structure too where the guess goes far. A few collinear magnetic orders are tried wherever a moment survives, and the relaxation keeps the starting symmetry unless such an order lowers it. All this is at 0 K, for perfectly ordered crystals, without zero-point energy, spin–orbit coupling, a Hubbard U or long-range dispersion forces."}, "values": {"volume_Å3_per_atom": 14.23, "density_g_per_cm3": 2.48, "formation_energy_eV_per_atom": -0.763, "band_gap_eV": 5.6, "least_direct_gap_eV": 5.6, "magnetic_order": "none"}, "structure": {"cell": {"a": 6.577}, "sites": [["Na", "4a", 0.0691, 0.0691, 0.0691], ["Cl", "4a", 0.4157, 0.4157, 0.4157], ["O", "12b", 0.0021, 0.1992, 0.4067]], "relaxed_in": "PBEsol", "starting_structure": "a measured one from the Crystallography Open Database", "before_relaxation": {"space_group": "P2_13", "cell": {"a": 6.57}, "sites": [["Na", "4a", 0.064, 0.064, 0.064], ["Cl", "4a", 0.417, 0.417, 0.417], ["O", "12b", 0, 0.197, 0.408]]}}, "measured": ["Measured at an unlisted temperature: a = 6.570 Å (Zeitschrift für Kristallographie 71, 517, 1929; COD 1010216). Cells that old were often given in kX units, and so may be 0.2% too short. The relaxed volume is 0.3% larger. In the measured cell, the relaxed fractional coordinates put every atom within 0.06 Å of its measured place."], "notes_on_the_results": {"notes": ["Relaxed NaClO₃: space group P2_13, 20 atoms in the primitive cell, 14.23 Å³ per atom, 2.48 g/cm³", "Neighbours: Na has 6 O (3 at 2.42 and 3 at 2.48 Å) [NaO₆ octahedron, angles 84 to 105°]. Cl has 3 O at 1.50 Å. O has 1 Cl at 1.50 Å and 2 Na at 2.42 and 2.48 Å.", "Formation energy: −0.763 eV per atom, from bcc Na (space group Im-3m), Cl₂ molecules and O₂ molecules.", "Magnetism: no moments survive from a start with parallel spins.", "Band gap (PBEsol): 5.60 eV, direct, at a point near k = (0.4, 0, 0). Here k is in the reciprocal axes of the conventional cell."]}, "run_times": {"this_calculation": ["PBEsol single point, 2 runs (20 atoms): 4 s (128 k-points) and 8 s (32 k-points, spin-polarised) on 4 vCPUs (AMD EPYC).", "PBEsol relaxation (20 atoms, 32 k-points, 5 steps): 13 s on 4 vCPUs (AMD EPYC).", "PBEsol single point with band energies, 2 runs (20 atoms, 32 k-points): 9 s (bands at 13 k-points) and 15 s (bands at 33 k-points) on 4 vCPUs (AMD EPYC).", "Together these used 3.3 vCPU-minutes."]}}